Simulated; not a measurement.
{"formula": "ScP3O9", "space_group": "Cc", "property": "phonon spectrum", "method": {"name": "harmonic phonons by finite displacements in r²SCAN", "program": "The DFT code for the forces and phonopy 4.13 for the dynamical matrices, with our own scripts for the force constants, their interpolation and the sums", "known_error": "In our tests of r²SCAN on insulators without moments, the highest optical frequency at Γ, without any longitudinal shift, was typically 1.3% from the measured one (91 crystals) and the entropy at 298 K 1.2% (62), with nine in ten within about 6 and 4%, but one soft polar mode was 30% too low. Those tests had phonopy's usual interpolation, and not this one, which hasn't been tested against measurement. It's least sure for the softest sound waves, which it can make too stiff or too soft, and so for the displacements, above all in layers, chains or molecules."}, "notes": ["The force constants are from frozen waves at 6 distinct wavevectors, on a superlattice that is at least 13 Å across.", "The LO–TO splitting is from Born charges and ε∞ found by perturbation theory with r²SCAN.", "The optical frequencies at Γ are without the shift of the longitudinal modes.", "The sums over the modes are given whether or not the crystal survives to each temperature, and leave out anharmonicity and thermal expansion.", "An instability between the calculated wavevectors could be missed, as could a weak one to a uniform strain.", "The Debye temperature is that of a Debye spectrum with the same mean frequency, and can lie far from the usual one, which rests on the sound waves.", "Wavevectors q are in the reciprocal axes of the conventional cell.", "The remaining notes are on the crystal's structure and ground state.", "The gap in r²SCAN is typically 20 to 30% too narrow, by our tests."], "caution": "The crystal's structure or ground state is in some doubt; see the notes after the results.", "structure": {"cell": {"a": 13.619, "b": 6.569, "c": 9.718, "beta": 127.13}, "sites": [["Sc", "4a", 0, 0.2358, 0], ["P", "4a", 0.1439, 0.1044, 0.829], ["P", "4a", 0.2417, 0.4329, 0.7285], ["P", "4a", 0.3543, 0.0851, 0.6691], ["O", "4a", 0.0397, 0.1228, 0.8393], ["O", "4a", 0.1285, 0.0444, 0.2018], ["O", "4a", 0.1536, 0.4182, 0.0952], ["O", "4a", 0.1709, 0.323, 0.7908], ["O", "4a", 0.2599, 0.2615, 0.6295], ["O", "4a", 0.2692, 0.067, 0.0145], ["O", "4a", 0.3621, 0.4905, 0.3824], ["O", "4a", 0.3974, 0.0217, 0.3318], ["O", "4a", 0.4488, 0.1678, 0.653]], "relaxed_in": "r²SCAN", "starting_structure": "a calculated one from the Materials Cloud three-dimensional crystals database, as copied in the data set Massive Atomic Diversity"}, "values": {"has_imaginary_modes": false, "highest_frequency_cm-1": 1336, "optical_frequencies_at_gamma_cm-1": [76, 95, 98, 114, 114, 116, 127, 134, 141, 146, 176, 178, 200, 217, 221, 226, 228, 236, 261, 274, 275, 285, 298, 302, 306, 316, 318, 338, 340, 358, 364, 365, 379, 394, 395, 409, 427, 437, 454, 470, 476, 495, 504, 515, 530, 540, 542, 557, 564, 589, 594, 664, 698, 708, 736, 757, 784, 952, 998, 1014, 1050, 1080, 1082, 1124, 1133, 1137, 1166, 1171, 1205, 1213, 1223, 1224, 1231, 1240, 1335], "highest_longitudinal_frequency_at_gamma_cm-1": 1336, "frequencies_at_zone_boundary_cm-1": {"q = (1, 0, 0)": [55, 66, 76, 84, 92, 103, 115, 115, 135, 137, 141, 155, 157, 167, 185, 194, 208, 220, 222, 236, 239, 243, 268, 271, 277, 288, 303, 311, 316, 335, 335, 350, 353, 364, 379, 387, 392, 400, 416, 430, 440, 458, 464, 492, 512, 514, 522, 528, 534, 539, 565, 569, 588, 601, 671, 694, 705, 741, 755, 781, 952, 1006, 1022, 1063, 1083, 1122, 1123, 1138, 1140, 1164, 1174, 1193, 1214, 1222, 1229, 1242, 1323, 1330], "q = (0, 0, 1/2)": [56, 56, 68, 68, 80, 80, 109, 109, 127, 127, 137, 137, 155, 155, 188, 188, 214, 214, 236, 236, 259, 259, 277, 277, 291, 291, 306, 306, 320, 320, 346, 346, 351, 351, 372, 372, 396, 396, 428, 428, 443, 443, 489, 489, 508, 508, 521, 521, 545, 545, 566, 566, 595, 595, 678, 678, 723, 723, 773, 773, 979, 979, 1044, 1044, 1088, 1088, 1129, 1129, 1149, 1149, 1191, 1191, 1225, 1225, 1229, 1229, 1330, 1330], "q = (1, 0, 1/2)": [57, 57, 86, 86, 99, 99, 104, 104, 138, 138, 146, 146, 169, 169, 182, 182, 213, 213, 231, 231, 250, 250, 266, 266, 285, 285, 306, 306, 328, 328, 342, 342, 361, 361, 375, 375, 392, 392, 418, 418, 445, 445, 484, 484, 506, 506, 517, 517, 554, 554, 570, 570, 591, 591, 676, 676, 728, 728, 771, 771, 978, 978, 1040, 1040, 1102, 1102, 1132, 1132, 1150, 1150, 1186, 1186, 1218, 1218, 1236, 1236, 1326, 1326], "q = (1/2, 1/2, 1/2)": [59, 70, 78, 83, 90, 95, 101, 109, 124, 136, 139, 145, 149, 167, 182, 195, 210, 217, 229, 234, 244, 248, 261, 265, 276, 292, 303, 311, 316, 329, 341, 350, 357, 360, 370, 379, 402, 406, 422, 430, 441, 443, 476, 496, 504, 505, 516, 522, 532, 544, 553, 567, 596, 601, 672, 679, 723, 733, 773, 777, 967, 973, 1045, 1067, 1085, 1111, 1126, 1134, 1150, 1158, 1182, 1185, 1218, 1224, 1228, 1241, 1308, 1320], "q = (1/2, 1/2, 0)": [64, 71, 75, 82, 88, 93, 100, 120, 131, 136, 143, 149, 156, 163, 167, 188, 208, 211, 230, 239, 248, 255, 259, 268, 275, 291, 306, 314, 317, 325, 340, 354, 357, 363, 373, 381, 393, 404, 410, 433, 438, 456, 468, 484, 504, 508, 518, 522, 538, 552, 555, 559, 598, 602, 669, 697, 702, 737, 774, 777, 952, 1000, 1020, 1080, 1090, 1119, 1128, 1129, 1143, 1164, 1180, 1186, 1213, 1223, 1229, 1237, 1313, 1318]}, "dispersion_cm-1": {"(ζ, 0, 0)": {"ζ = 0": [0, 0, 0, 76, 95, 98, 114, 114, 116, 127, 134, 141, 146, 177, 178, 200, 217, 223, 226, 228, 236, 263, 274, 275, 287, 298, 302, 308, 318, 338, 339, 358, 362, 365, 372, 386, 394, 407, 411, 428, 437, 454, 471, 476, 496, 504, 515, 530, 540, 554, 564, 566, 594, 596, 665, 698, 708, 739, 759, 784, 952, 998, 1014, 1052, 1080, 1123, 1133, 1136, 1149, 1166, 1171, 1208, 1213, 1224, 1225, 1231, 1319, 1335], "ζ = 1/2*": [54, 55, 69, 70, 79, 100, 113, 119, 127, 133, 139, 145, 150, 174, 178, 188, 213, 217, 227, 244, 246, 251, 270, 273, 283, 289, 300, 313, 317, 335, 338, 355, 356, 365, 377, 384, 390, 404, 415, 429, 439, 456, 469, 485, 502, 505, 518, 523, 540, 556, 561, 569, 591, 598, 668, 695, 707, 738, 758, 782, 952, 1001, 1018, 1057, 1081, 1122, 1128, 1138, 1143, 1165, 1173, 1200, 1213, 1224, 1228, 1236, 1321, 1333], "ζ = 1": [55, 66, 76, 84, 92, 103, 115, 115, 135, 137, 141, 155, 157, 167, 185, 194, 208, 220, 222, 236, 239, 243, 268, 271, 277, 288, 303, 311, 316, 335, 335, 350, 353, 364, 379, 387, 392, 400, 416, 430, 440, 458, 464, 492, 512, 514, 522, 528, 534, 539, 565, 569, 588, 601, 671, 694, 705, 741, 755, 781, 952, 1006, 1022, 1063, 1083, 1122, 1123, 1138, 1140, 1164, 1174, 1193, 1214, 1222, 1229, 1242, 1323, 1330]}, "(0, ζ, 0)": {"ζ = 0": [0, 0, 0, 76, 95, 98, 114, 115, 116, 127, 134, 141, 146, 176, 178, 200, 217, 221, 226, 228, 237, 261, 274, 275, 285, 298, 306, 315, 316, 336, 339, 345, 360, 364, 372, 379, 395, 409, 410, 427, 445, 456, 470, 476, 495, 509, 530, 540, 542, 548, 557, 564, 589, 594, 664, 702, 715, 736, 757, 784, 952, 999, 1050, 1053, 1082, 1123, 1124, 1137, 1143, 1169, 1172, 1205, 1213, 1223, 1224, 1240, 1290, 1336], "ζ = 1/2*": [53, 68, 74, 88, 89, 99, 107, 108, 125, 130, 147, 148, 153, 167, 180, 195, 210, 216, 217, 232, 239, 250, 264, 271, 284, 291, 305, 308, 316, 331, 337, 354, 359, 366, 375, 381, 392, 405, 409, 433, 438, 458, 467, 484, 505, 514, 518, 521, 539, 541, 552, 566, 598, 602, 669, 696, 702, 736, 773, 777, 952, 1001, 1021, 1078, 1095, 1114, 1128, 1133, 1142, 1164, 1180, 1187, 1213, 1223, 1225, 1243, 1308, 1319], "ζ = 1": [55, 66, 76, 84, 92, 103, 115, 115, 135, 137, 141, 155, 157, 167, 185, 194, 208, 220, 222, 236, 239, 243, 268, 271, 277, 288, 303, 311, 316, 335, 335, 350, 353, 364, 379, 387, 392, 400, 416, 430, 440, 458, 464, 492, 512, 514, 522, 528, 534, 539, 565, 569, 588, 601, 671, 694, 705, 741, 755, 781, 952, 1006, 1022, 1063, 1083, 1122, 1123, 1138, 1140, 1164, 1174, 1193, 1214, 1222, 1229, 1242, 1323, 1330]}, "(0, 0, ζ)": {"ζ = 0": [0, 0, 0, 76, 95, 98, 114, 114, 116, 127, 135, 141, 146, 177, 178, 200, 217, 221, 226, 229, 236, 262, 274, 275, 298, 301, 302, 311, 318, 336, 338, 340, 358, 365, 365, 384, 394, 398, 411, 429, 437, 454, 476, 490, 504, 510, 515, 530, 540, 553, 558, 564, 594, 600, 664, 698, 708, 737, 758, 784, 973, 998, 1014, 1054, 1080, 1105, 1126, 1133, 1137, 1166, 1171, 1206, 1221, 1224, 1230, 1231, 1323, 1335], "ζ = 1/4*": [36, 39, 54, 73, 86, 87, 104, 112, 119, 134, 134, 147, 148, 172, 179, 190, 213, 218, 226, 242, 252, 257, 272, 275, 291, 296, 307, 316, 317, 327, 341, 343, 354, 359, 369, 374, 394, 402, 416, 435, 435, 450, 485, 488, 502, 512, 516, 528, 541, 550, 560, 567, 593, 598, 668, 690, 714, 732, 764, 781, 974, 989, 1027, 1052, 1082, 1098, 1128, 1132, 1140, 1158, 1180, 1201, 1222, 1225, 1230, 1230, 1326, 1333], "ζ = 1/2": [56, 56, 68, 68, 80, 80, 109, 109, 127, 127, 137, 137, 155, 155, 188, 188, 214, 214, 236, 236, 259, 259, 277, 277, 291, 291, 306, 306, 320, 320, 346, 346, 351, 351, 372, 372, 396, 396, 428, 428, 443, 443, 489, 489, 508, 508, 521, 521, 545, 545, 566, 566, 595, 595, 678, 678, 723, 723, 773, 773, 979, 979, 1044, 1044, 1088, 1088, 1129, 1129, 1149, 1149, 1191, 1191, 1225, 1225, 1229, 1229, 1330, 1330]}}, "density_of_states": {"bin_width_cm-1": 100, "percent_of_modes": [7, 13, 13, 14, 9, 12, 3, 5, 0, 2, 4, 9, 5, 3]}, "mean_frequency_cm-1": 537, "mean_frequency_by_element_cm-1": {"Sc": 288, "P": 648, "O": 527}, "debye_temperature_of_the_mean_frequency_K": 1030, "widest_gap_cm-1": 168, "branch_groups": [{"branches": 42, "range_cm-1": [0, 458], "kinetic_energy_percent": {"O": 74, "P": 14, "Sc": 13}}, {"branches": 10, "range_cm-1": [464, 572], "kinetic_energy_percent": {"O": 63, "P": 32}}, {"branches": 2, "range_cm-1": [587, 603], "kinetic_energy_percent": {"O": 73, "P": 23}}, {"branches": 4, "range_cm-1": [664, 741], "kinetic_energy_percent": {"P": 56, "O": 42}}, {"branches": 2, "range_cm-1": [755, 784], "kinetic_energy_percent": {"P": 73, "O": 27}}, {"branches": 2, "range_cm-1": [952, 1006], "kinetic_energy_percent": {"O": 84, "P": 16}}, {"branches": 14, "range_cm-1": [1014, 1244], "kinetic_energy_percent": {"O": 73, "P": 27}}, {"branches": 2, "range_cm-1": [1290, 1336], "kinetic_energy_percent": {"O": 59, "P": 41}}], "zero_point_energy_meV_per_atom": 99.8, "vibrational_free_energy_meV_per_atom": {"50 K": 100, "100 K": 98, "200 K": 91, "298 K": 78, "600 K": 8, "1000 K": -135}, "vibrational_entropy_J_per_K_mol_atoms": {"50 K": 1.1, "100 K": 3.9, "200 K": 10.1, "298 K": 15.5, "600 K": 28.4, "1000 K": 39.7}, "isochoric_heat_capacity_J_per_K_mol_atoms": {"50 K": 2.4, "100 K": 6.1, "200 K": 11.8, "298 K": 15.5, "600 K": 21.0, "1000 K": 23.3}, "isochoric_specific_heat_at_298_K_J_per_g_K": 0.713, "mean_on_site_force_constant_N_per_m": {"Sc": 271, "P": 1043, "O": 400}, "rms_displacement_along_one_axis_at_298_K_Å": {"Sc": 0.079, "P": 0.079, "O": 0.113}, "rms_displacement_along_one_axis_at_0_K_Å": {"Sc": 0.042, "P": 0.042, "O": 0.062}, "rms_displacement_by_axis_at_298_K_Å": {"Sc": {"a": 0.074, "b": 0.08, "c": 0.077}, "P": {"a": 0.077, "b": 0.078, "c": 0.079}, "O": {"a": 0.108, "b": 0.115, "c": 0.112}}}, "ground_state": {"method": "r²SCAN", "program": "dft", "energy_above_hull_meV_per_atom": 8, "magnetic_order": "none"}, "notes_on_the_results": {"notes": ["For the interpolation, each force constant, apart from the dipoles' part, which is summed by Ewald's method, is shared among its pair's periodic images, with weights that fall as the seventh power of their distance, and the shares are then adjusted to meet Born and Huang's conditions of rotational invariance and zero stress. That leaves the modes at the superlattice's own wavevectors as they were calculated.", "The zone's boundary is listed only where a wave doubles the cell. The softest mode there has 75% of its kinetic energy on O and 24% on P. O moves furthest.", "The dispersion's lines are in the reciprocal axes of the conventional cell, and run from Γ up to the wave that doubles the primitive cell. A point with * is interpolated, which is least sure for the lowest branches, and can make a real mode imaginary, or an imaginary one real. At ζ = 0 the longitudinal modes have their shift for that direction.", "The remaining notes are on the crystal's structure and ground state.", "The crystal lies 8 meV per atom above another structure of this formula, one from the Materials Project in space group I-43d."]}, "run_times": {"this_property": ["r²SCAN single point, 79 runs (26 atoms, 32 k-points): 14 to 32 s each on 4 vCPUs (AMD EPYC), summing to 29 min.", "r²SCAN single point, 273 runs (52 atoms, 16 k-points): 8 to 19 s each on 16 vCPUs (AMD EPYC), summing to 67 min.", "r²SCAN DFPT permittivity and Born charges with their ground state (26 atoms, 36 k-points, further k-points of its own for the field's response): 16 s on 16 vCPUs (AMD EPYC).", "phonopy, phonon spectrum and thermal properties from given force constants (26 atoms): 48 s on 4 vCPUs (Intel Xeon).", "phonopy, phonon spectrum and thermal properties from given force constants (26 atoms): 73 s on 1 vCPU (Intel Xeon).", "phonopy, phonon density of states from given force constants (26 atoms): 28 s on 1 vCPU (Intel Xeon).", "phonopy, phonon dispersion from given force constants (26 atoms): 1 s on 1 vCPU (Intel Xeon).", "Together these used 20 vCPU-hours."]}}